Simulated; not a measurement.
{"formula": "SrCr2O4", "space_group": "Pmmn", "property": "orbital make-up of the electronic states", "method": {"name": "r²SCAN+U (U = 1 eV on Cr), with Löwdin's projections of the states", "program": "our DFT code", "known_error": "In our tests on eleven compounds of Cr to Ni, VASP's U, which acts on other orbitals than our DFT code's, gave the d states 1 to 9 points more of the valence edge, in one made the lowest empty state another band's, and moved the d states' centre up by up to 0.4 eV and the anion's p down by up to 0.6 in the five where those were compared, while another choice of orbitals often changes a share by 10 to 60% of itself."}, "notes": ["Our DFT code projects the states on free atoms' orbitals, made orthogonal by Löwdin's method, and our own script averages over energy, so counts and shares are approximate.", "A shell's centre is the mean energy of the middle 80% of its filled states, over all its element's atoms, and its marks are the means around their 10% and 90% points. Its count includes its share of the bonds, so a formally empty shell has one too.", "What a shell has below the lowest energy that is counted, as in the 2s bands of N, O and F, is left out, so its count can be short.", "Energies are from the valence-band top, and states are counted down to −12 eV. A shell may have gaps between its marks, so its centre is a mean and needn't be a level. Weight in a distant band can pull a mark far out, and the centre too.", "The U lowers the filled states of the shell that it acts on and raises the empty ones, so these figures depend on its size.", "The shares of the highest filled and the lowest empty state are means over any states that are degenerate with them. Those within 0.3 eV can differ, since a flatter band nearby can outweigh that state.", "The rest of the states lies in shells that aren't named, such as most elements' outer s, or in no orbital, as between the atoms. Most metals' empty p shells aren't projected on, so their neighbours' counts and shares take in part of that weight.", "The empty d shell of Sr is projected on for the shares, and not for the counts.", "The d shell of Sr is wide enough to take in part of the neighbours' states, so its weight in the filled states can be too high.", "The remaining notes are on the crystal's structure and ground state.", "In our tests on oxides, the gap in r²SCAN with a U missed measured ones by 0.5 eV on average, and was about as often too wide as too narrow.", "r²SCAN+U can choose the wrong magnetic order, or give one to a crystal that really has none."], "caution": "The crystal's structure or ground state is in some doubt; see the notes after the results.", "structure": {"origin_choice": 2, "cell": {"a": 5.88, "b": 11.648, "c": 5.133}, "sites": [["Sr", "2a", 0.25, 0.25, 0.1387], ["Sr", "2b", 0.25, 0.75, 0.4557], ["Cr", "4c", 0, 0, 0], ["Cr", "4e", 0.25, 0.0068, 0.5036], ["O", "4e", 0.25, 0.0915, 0.8346], ["O", "4e", 0.25, 0.5849, 0.1731], ["O", "8g", 0.003, 0.594, 0.6662]], "relaxed_in": "r²SCAN+U (U = 1 eV on Cr)", "starting_structure": "a measured one from the Crystallography Open Database"}, "values": {"filled_shells": {"Cr 3d": {"electrons_per_atom": 4.1, "centre_eV": -2.24, "lower_mark_eV": -5.2, "upper_mark_eV": -0.3}, "O 2p": {"electrons_per_atom": 5.1, "centre_eV": -3.43, "lower_mark_eV": -5.1, "upper_mark_eV": -1.4}}, "shares_within_0.3_eV_of_the_valence_band_top_percent": {"Cr 3d": 64, "O 2p": 31, "Sr 4d": 1, "the rest": 4}, "shares_within_0.3_eV_of_the_conduction_band_bottom_percent": {"Cr 3d": 67, "O 2p": 13, "Sr 4d": 8, "the rest": 11}, "shares_of_the_highest_filled_state_percent": {"Cr 3d": 59, "O 2p": 37, "Sr 4d": 1, "the rest": 3}, "shares_of_the_lowest_empty_state_percent": {"Cr 3d": 67, "Sr 4d": 12, "O 2p": 8, "the rest": 13}}, "ground_state": {"method": "r²SCAN+U", "program": "our DFT code", "energy_above_hull_meV_per_atom": 0, "magnetic_order": "antiferromagnetic"}, "notes_on_the_results": {"notes": ["The remaining notes are on the crystal's structure and ground state.", "In its magnetic order, a distortion shifts atoms by up to 0.04 Å, which is averaged out in the structure that is given."]}, "run_times": {"this_property": ["Our DFT code, r²SCAN+U single point with density of states, 2 runs (28 atoms, 75 k-points, 550-point k-mesh for the density of states, spin-polarised): 5.2 to 5.3 min each on 16 vCPUs (AMD EPYC).", "Of these, the runs added for the analysis of the shells (methods run: r²SCAN+U) used 83 vCPU-minutes.", "Of these, the runs added for the analysis of the band edges (methods run: r²SCAN+U) used 85 vCPU-minutes.", "A calculation may also rest on runs that weren't added for it."]}}